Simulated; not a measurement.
{"formula": "ZrCo2", "space_group": "Fd-3m", "property": "relaxed structure and ground state", "method": {"name": "PBE", "program": "VASP 6.6.1", "in_general": "The crystal is relaxed with density functional theory in VASP, a plane-wave PAW code, using PBE, a GGA functional, with spin. DFT starts from a learned potential's guess (PET-MAD or PET-OMat) where that lies near the starting structure, and from the starting structure too where the guess goes far. A few collinear magnetic orders are tried wherever a moment survives, and the relaxation keeps the starting symmetry unless such an order lowers it. All this is at 0 K, for perfectly ordered crystals, without zero-point energy, spin–orbit coupling, a Hubbard U or long-range dispersion forces. VASP gives the energies, forces and stresses, and our own optimiser moves the atoms and the cell, with the stress corrected for the finite cutoff."}, "structure": {"origin_choice": 2, "cell": {"a": 6.902}, "sites": [["Zr", "8a", 0.125, 0.125, 0.125], ["Co", "16d", 0.5, 0.5, 0.5]], "relaxed_in": "PBE", "starting_structure": "a measured one from the Crystallography Open Database", "before_relaxation": {"space_group": "Fd-3m", "origin_choice": 2, "cell": {"a": 6.933}, "sites": [["Zr", "8a", 0.125, 0.125, 0.125], ["Co", "16d", 0.5, 0.5, 0.5]]}}, "values": {"volume_Å3_per_atom": 13.7, "density_g_per_cm3": 8.45, "formation_energy_eV_per_atom": -0.33, "band_gap_eV": 0.0, "magnetic_order": "ferromagnetic", "net_spin_moment_μB_per_formula_unit": 0.47, "largest_atomic_spin_moment_μB": 0.3}, "measured": ["Measured at an unlisted temperature: a = 6.933 Å (Journal of Alloys and Compounds 356, 69, 2003; COD 1532069). The relaxed volume is 1.3% smaller."], "notes_on_the_results": {"notes": ["Relaxed ZrCo₂: space group Fd-3m, 6 atoms in the primitive cell, 13.70 Å³ per atom, 8.45 g/cm³", "Neighbours: Zr has 12 Co at 2.86 Å and 4 Zr at 2.99 Å. Co has 6 Co at 2.44 Å and 6 Zr at 2.86 Å [icosahedron].", "Formation energy: −0.330 eV per atom, from hcp Zr (space group P6_3/mmc) and ferromagnetic hcp Co (space group P6_3/mmc).", "Magnetism: undecided, since the lowest states are too close to rank with confidence. One has a net moment of 0.9 μB per formula unit, and the results here are for another, which is ferromagnetic, with a net moment of 0.47 μB per formula unit (μ₀M = 0.132 T). The moments within atomic spheres, whose radii are about 0.4 of each atom's shortest bond and so grow with it, are Zr −0.07, Co 0.30 μB.", "This is the lowest state found from seven collinear starts. On the structure relaxed from parallel spins, rougher runs with fewer k-points give the states these energies in meV per Co: parallel, 0; parallel (0.6 μB on Co), +2.8.", "Band gap (PBE): none, so it is a metal. The density of states at the Fermi level, averaged over about 0.1 eV, is 1.26 per eV per atom. Its spin polarisation is 11%, in favour of the majority spin."]}, "run_times": {"this_calculation": ["VASP, PBE single point, 12 runs: from 15 s (6 atoms, 7×7×7 k-mesh, light settings) to 14 min (6 atoms, 7×7×7 k-mesh, spin-polarised, light settings) on 16 vCPUs, summing to 34 min.", "The learned potential PET-OMat, finite-difference Hessian to precondition DFT's relaxation, 2 runs (6 atoms): 10 s each on 4 vCPUs (AMD EPYC).", "VASP, PBE relaxation, 2 runs (6 atoms, 6×6×6 k-mesh, spin-polarised, 2 steps): 67 to 69 s each on 16 vCPUs.", "VASP, PBE single point with band energies (6 atoms, 8×8×8 k-mesh, bands at 68 k-points, spin-polarised): 2.3 min on 16 vCPUs (AMD EPYC).", "Together these used 10 vCPU-hours."]}}